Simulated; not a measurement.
{"formula": "Mg2Zr", "space_group": "I4/mmm", "property": "a calculation that gave no result", "of": {"calculation": "the spins' linear response", "settings": {"transition": "Néel", "functional": "r2SCAN"}}, "method": {"name": "the spins' linear response, for the crystal as relaxed in r²SCAN", "program": "dft"}, "notes": ["The remaining notes are on the crystal's structure and ground state.", "r²SCAN can give a metal moments that are too large, or that the real one lacks, and can choose the wrong order."], "caution": "The crystal's structure or ground state is in some doubt; see the notes after the results.", "structure": {"cell": {"a": 3.187, "c": 13.158}, "sites": [["Mg", "4e", 0, 0, 0.3319], ["Zr", "2a", 0, 0, 0]], "relaxed_in": "r²SCAN", "starting_structure": "a calculated one from the Alexandria database"}, "ground_state": {"method": "r²SCAN", "program": "dft", "energy_above_hull_meV_per_atom": 12, "magnetic_order": "antiferromagnetic"}, "notes_on_the_results": {"notes": ["The calculation in r²SCAN gave no ordering temperature. The response couldn't be completed, as happens where a moment dies on the finer mesh or the state is unstable, so there are no values.", "The remaining notes are on the crystal's structure and ground state.", "In its magnetic order, a distortion strains the crystal by up to 0.5% and shifts atoms by up to 0.03 Å, which is averaged out in the structure that is given."]}, "run_times": {"this_calculation": ["r²SCAN single point (12 atoms, 60 k-points, spin-polarised, light settings): 14 s on 4 vCPUs (AMD EPYC).", "r²SCAN single point with exchange couplings, stopped by an error (12 atoms, 400 k-points, spin-polarised): 96 s on 16 vCPUs (AMD EPYC).", "Together these used 27 vCPU-minutes."]}}